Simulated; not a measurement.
{"formula": "Ca2BiCrO6", "space_group": "Cmc2_1", "property": "band gap and magnetic moments under pressure", "method": {"name": "r²SCAN+U (U = 1 eV on Cr), from cells of slightly less and more volume with the shape and atoms relaxed, at 0 K", "program": "dft", "known_error": "In our tests of r²SCAN on nine mostly stiff crystals without moments, the gap's dE/d ln V was on average 1.0 eV from the measured one and its dE/dP 7 meV per GPa, though a soft crystal's error per GPa can be many times that, and those tests say nothing of a magnet's slopes."}, "notes": ["The slopes leave out spin–orbit coupling, which can change them.", "The remaining notes are on the crystal's structure and ground state.", "r²SCAN+U can choose the wrong magnetic order, or give one to a crystal that really has none."], "caution": "Some of these results are doubtful; see the notes after them.", "structure": {"cell": {"a": 8.881, "b": 11.819, "c": 5.537}, "sites": [["Ca", "8b", 0.1955, 0.105, 0], ["Bi", "4a", 0, 0.4088, 0.0163], ["Cr", "4a", 0, 0.1851, 0.4521], ["O", "4a", 0, 0.0508, 0.3339], ["O", "4a", 0, 0.1827, 0.758], ["O", "8b", 0.1519, 0.4951, 0.7538], ["O", "8b", 0.1526, 0.2484, 0.3246]], "relaxed_in": "r²SCAN+U (U = 1 eV on Cr)", "starting_structure": "a calculated one from the Open Quantum Materials Database"}, "values": {"gap_slope_with_pressure_meV_per_GPa": -7.4, "gap_slope_with_log_volume_eV": 0.51, "least_direct_gap_slope_with_log_volume_eV": 0.51, "log_moment_slope_with_log_volume": -0.1, "hydrostatic_bulk_modulus_GPa": 68.5}, "ground_state": {"method": "r²SCAN+U", "program": "dft", "energy_above_hull_meV_per_atom": 0, "band_gap_eV": 0.73, "band_gap_with_spin_orbit_eV": 0.74, "magnetic_order": "ferromagnetic", "kind_of_order_is_decided_in_this_method": false}, "notes_on_the_results": {"notes": ["With 2% less and more volume (steps of 0.02 in ln V), and the shape and atoms relaxed, in the same magnetic order, the pressure changes by +1.50 and −1.24 GPa, which is a bulk modulus of 68.5 GPa. Each 1% of volume changes a by 0.32%, b by 0.58% and c by 0.10%.", "The r²SCAN+U gap changes by −10 meV when squeezed and by +10 meV when stretched, so dE/d ln V is 0.51 eV and dE/dP is −7.4 meV per GPa.", "The gap stays direct, so the least direct gap has nearly the same slope.", "The integral of the spin density's size, which is 0.13 μB per atom, changes by +0.23% when squeezed and by −0.18% when stretched, so d ln m/d ln V is −0.10. The net moment doesn't change.", "A slope of under 1 eV in the volume is within the method's error, so even its sign is unsure.", "The remaining notes are on the crystal's structure and ground state.", "The magnetic order is undecided, since the lowest states are too close to rank with confidence.", "The gap depends on the order: in r²SCAN+U and on the same k-points, another state, with opposed spins and no net moment, has a gap that is 0.06 eV wider.", "In our tests on oxides of tetravalent or pentavalent Cr, so narrow a gap in r²SCAN with a U was typically a quarter of HSE06's. So it may be several times too narrow, though the only one that we could set against measurement was too wide."]}, "run_times": {"this_property": ["r²SCAN+U relaxation in a fixed cell, 8 runs (20 atoms, 175 k-points, spin-polarised): from 51 s (3 steps) to 2.0 min (6 steps) on 16 vCPUs (AMD EPYC), summing to 11 min.", "r²SCAN+U single point with band energies, 3 runs (20 atoms, 175 k-points, bands at 42 k-points, spin-polarised): 37 to 40 s each on 16 vCPUs (AMD EPYC), summing to 1.9 min.", "Together these used 3.4 vCPU-hours."]}}